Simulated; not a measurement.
{"formula": "GeSi7", "space_group": "P-43m", "property": "point defect", "of": {"defect": "As on Ge's site"}, "method": {"name": "HSE06 supercell at one k-point, with the atoms held where r²SCAN left them after a search in PBEsol, and corrected for its size", "program": "VASP 6.6.1, with our DFT code for the band gap and the permittivities, and pydefect 0.10.1 for the correction", "known_error": "Twenty donors' levels were 0.13 eV from measured ones on average, but the eight deeper than 0.1 eV were 0.3 off and the worst 1.2."}, "notes": ["Charges from +1 to −1 were calculated, in a supercell of 48 atoms whose images lie 9.5 Å apart. There, at one mean-value k-point, away from Γ, VASP relaxed seven defect structures with PBEsol, and then, with r²SCAN, the best at each charge that the defect held. A relaxation stops, often at its first step in the second functional, once it is predicted to gain under 4 meV more in the first or 8 meV in the second, and that gain is counted. One that runs out of steps may have up to 50 meV left. The size correction (after Kumagai and Oba) uses a static permittivity of 12.0.", "Only the nearest neighbours are listed, so longer bonds may be left out.", "A shallow level's depth isn't the hybrid's own, since the model takes its mass and permittivity from the study in r²SCAN."], "caution": "Some of these results are doubtful; see the notes after them.", "structure": {"cell": {"a": 5.469}, "sites": [["Ge", "1a", 0, 0, 0], ["Si", "3c", 0, 0.5, 0.5], ["Si", "4e", 0.2525, 0.2525, 0.2525]], "relaxed_in": "r²SCAN", "starting_structure": "a calculated one from the Materials Project"}, "values": {"host_band_gap_eV": 0.97, "stable_charges": [1, 0], "transition_levels": [{"charges": "+1/0", "above_valence_band_eV": 0.93, "below_conduction_band_eV": 0.03, "kind": "shallow donor"}]}, "ground_state": {"method": "r²SCAN", "program": "our DFT code", "energy_above_hull_meV_per_atom": 4, "magnetic_order": "none"}, "notes_on_the_results": {"notes": ["VASP then ran HSE06 on two of the defect's structures and on the perfect cell, with the atoms held. Those are the states that were stable in r²SCAN or might become so, and the hybrid hasn't tested any other charge. The valence-band top is the perfect cell's highest level, moved by r²SCAN's step from its k-point to the true top, and the gap of 1.0 eV is HSE06's by our DFT code.", "As the Fermi level rises through the gap, the defect's charge goes from +1 to 0. (+1/0) is shallow: no deeper state of its electron was found, and a hydrogen-like model with a calculated band mass of 0.34 free-electron masses binds it by roughly 0.032 eV. No negative state was found to be stable in the gap.", "Counting from the valence-band top, the study from r²SCAN's energies, in the same gap, has (+1/0) shallow, about 0.032 eV from the conduction-band bottom by a hydrogen-like model.", "At a charge of +1, it has 4 Si at 2.42 Å, where Ge had 4 Si at 2.39 Å.", "In HSE06 some of the charge is in a band at a charge of 0, so that state is left out.", "At a charge of −1 the extra electrons spread widely from each of the search's usual starting structures that settled in PBEsol, whose conduction band lies too low. So three distorted starting structures were relaxed again at a k-point where that band lies 0.45 eV higher. None gave a settled structure with those electrons localised in the gap. A DX centre isn't ruled out.", "These further numbers aren't settled. A state at a charge of 0 isn't counted, since some of the charge is in a band. If it is counted, then by HSE06's own states, at +1 and 0, (+1/0) lies 0.04 eV below the conduction-band bottom. The energy of so spread an electron depends on the cell. At its one k-point, the perfect crystal's lowest empty level lies 0.36 eV above the conduction-band bottom, and the electron gains up to 0.13 eV by exchange with itself.", "The remaining notes are on the crystal's structure and ground state.", "At its size, the gap in r²SCAN is typically 20 to 40% too narrow, by our tests, and can be under half the real one."]}, "run_times": {"this_property": ["Our DFT code, r²SCAN single point (8 atoms, 54 k-points): 7 s on 4 vCPUs (Intel Xeon Platinum 8259CL).", "Our DFT code, HSE06 single point with band energies (8 atoms, 5×5×5 k-mesh, bands at 1 k-point): 12 s on 16 vCPUs (AMD EPYC).", "Our DFT code, r²SCAN single point with band energies (8 atoms, 108 k-points, bands at 4 k-points): 5 s on 4 vCPUs (AMD EPYC).", "Our DFT code, r²SCAN DFPT Γ-point phonons, permittivity and Born charges with their ground state (8 atoms, 256 k-points, further k-points of its own for the field's response): 77 s on 4 vCPUs (Intel Xeon 6975P-C).", "pydefect, finite-size charge corrections, 7 runs: 2 to 3 s each on 4 vCPUs (AMD EPYC), summing to 16 s.", "Its runs, timed or not, include those on the perfect crystal, and the semilocal search for the defect's structures."]}}